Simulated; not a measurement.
{"formula": "TiNb", "space_group": "Pmma", "property": "plasma frequency and Fermi velocity", "method": {"name": "r²SCAN", "program": "The DFT code and BoltzTraP2 26.3.1", "known_error": "In our tests on 28 metals, its plasma frequencies missed the measured ones by 13% in the median and were mostly too high, most of all in the magnets Fe and FeSn, at 1.7 and 2.6 times the measured."}, "notes": ["BoltzTraP2 interpolated the bands from 1612 irreducible k-points. The sums over the Fermi surface are at 300 K, without spin–orbit coupling. The plasma frequency is Drude's, unscreened. All electrons are taken to have one mean free path λ, which isn't calculated. Correlations that make electrons heavier are left out.", "These are the figures of the magnetic order that is given, and can change much with that order.", "The remaining notes are on the crystal's structure and ground state.", "r²SCAN can give a metal moments that are too large, or that the real one lacks, and can choose the wrong order."], "caution": "The crystal's structure or ground state is in some doubt; see the notes after the results.", "structure": {"cell": {"a": 4.731, "b": 4.615, "c": 9.741}, "sites": [["Ti", "2e", 0.25, 0, 0.084], ["Ti", "2e", 0.25, 0, 0.4094], ["Ti", "2f", 0.25, 0.5, 0.5853], ["Nb", "2e", 0.25, 0, 0.756], ["Nb", "2f", 0.25, 0.5, 0.2538], ["Nb", "2f", 0.25, 0.5, 0.9112]], "relaxed_in": "r²SCAN", "starting_structure": "a calculated one from the Open Quantum Materials Database"}, "values": {"plasma_frequency_eV": 3.8, "rms_fermi_velocity_1e5_m_per_s": 2.62, "resistivity_times_mean_free_path_1e-16_ohm_m2": 9.8, "lowest_plasma_frequency_eV": 2.2, "highest_plasma_frequency_eV": 4.39, "resistivity_times_mean_free_path_along_best_axis_1e-16_ohm_m2": 7.26, "resistivity_times_mean_free_path_along_worst_axis_1e-16_ohm_m2": 28.5}, "ground_state": {"method": "r²SCAN", "program": "dft", "energy_above_hull_meV_per_atom": 53, "magnetic_order": "antiferromagnetic"}, "notes_on_the_results": {"notes": ["The plasma frequency is 4.39 eV along a, 4.38 along b and 2.20 along c, with a root mean square of 3.80. On their own k-mesh, these sums have 1.42 states per eV and atom at the Fermi level.", "The resistivity times λ is 7.26 × 10⁻¹⁶ Ω m² along a, 7.51 along b and 28.5 along c, with a harmonic mean of 9.80.", "The remaining notes are on the crystal's structure and ground state.", "Another structure of this formula, one from OQMD in space group P2_1/m, lies 13 meV per atom below the crystal."]}, "run_times": {"this_property": ["r²SCAN single point with band energies, 14 runs (24 atoms, 216 k-points, spin-polarised): from 44 s (bands at 104 k-points) to 7.7 min (bands at 320 k-points) on 16 vCPUs, summing to 59 min.", "BoltzTraP2, band interpolation and Boltzmann transport, 5 runs (24 atoms, 48 bands): from 7 s (45 irreducible k-points) to 40 s (1,612 irreducible k-points) on 4 vCPUs (AMD EPYC), summing to 82 s.", "Together these used 16 vCPU-hours."]}}